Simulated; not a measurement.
{"formula": "Cs3Cd2SnCl9", "space_group": "P-3m1", "property": "band gap", "method": {"name": "HSE06, without phonons or spin–orbit coupling, but for the values that name the coupling", "program": "dft", "known_error": "In our tests on 31 oxides and halides of Zn, Cd, Ga, In, Ge, Sn or Sb, HSE06's gap was nearly always narrower than the measured one, by 0.55 eV on average."}, "notes": ["The change that spin–orbit coupling makes to the gap is from HSE06 made self-consistent with it."], "values": {"band_gap_eV": 2.29, "gap_type": "indirect", "valence_top_at": "H", "conduction_bottom_at": "A", "least_direct_gap_eV": 3.38, "least_direct_gap_at": "M", "band_gap_with_spin_orbit_eV": 2.27, "least_direct_gap_with_spin_orbit_eV": 3.36}, "structure": {"cell": {"a": 7.512, "c": 9.222}, "sites": [["Cs", "1a", 0, 0, 0], ["Cs", "2d", "1/3", "2/3", 0.331], ["Cd", "2d", "1/3", "2/3", 0.8415], ["Sn", "1b", 0, 0, 0.5], ["Cl", "3e", 0.5, 0, 0], ["Cl", "6i", 0.1717, 0.8283, 0.6747]], "relaxed_in": "r²SCAN+rVV10", "starting_structure": "a calculated one from the Alexandria database"}, "ground_state": {"method": "r²SCAN+rVV10", "program": "dft", "energy_above_hull_meV_per_atom": 6, "band_gap_eV": 1.77, "band_gap_with_spin_orbit_eV": 1.75, "magnetic_order": "none"}, "run_times": {"this_property": ["HSE06 single point with band energies, 2 runs (15 atoms, 18 k-points): 14 s (bands at 1 k-point) and 42 s (bands at 2 k-points) on 16 vCPUs.", "HSE06+SOC single point with band energies (15 atoms, 18 k-points, bands at 1 k-point): 1.8 min on 32 vCPUs (Intel Xeon).", "Together these used 71 vCPU-minutes."]}}